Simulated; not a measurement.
{"formula": "Ni8B2As", "space_group": "C2/m", "property": "plasma frequency and Fermi velocity", "method": {"name": "r²SCAN", "program": "The DFT code and BoltzTraP2 26.3.1", "known_error": "In our tests on 28 metals, its plasma frequencies missed the measured ones by 13% in the median and were mostly too high, most of all in the magnets Fe and FeSn, at 1.7 and 2.6 times the measured."}, "notes": ["BoltzTraP2 interpolated the bands from 3958 irreducible k-points. The sums over the Fermi surface are at 300 K, without spin–orbit coupling. The plasma frequency is Drude's, unscreened. All electrons are taken to have one mean free path λ, which isn't calculated. Correlations that make electrons heavier are left out."], "structure": {"cell": {"a": 12.976, "b": 3.386, "c": 5.302, "beta": 109.43}, "sites": [["Ni", "4i", 0.0967, 0, 0.4783], ["Ni", "4i", 0.1793, 0, 0.9603], ["Ni", "4i", 0.2954, 0, 0.6767], ["Ni", "4i", 0.4594, 0, 0.2492], ["B", "4i", 0.3101, 0, 0.3052], ["As", "2a", 0, 0, 0]], "relaxed_in": "r²SCAN", "starting_structure": "a calculated one from the Alexandria database"}, "values": {"plasma_frequency_eV": 3.67, "rms_fermi_velocity_1e5_m_per_s": 2.88, "resistivity_times_mean_free_path_1e-16_ohm_m2": 11.6, "lowest_plasma_frequency_eV": 2.85, "highest_plasma_frequency_eV": 4.39, "resistivity_times_mean_free_path_along_best_axis_1e-16_ohm_m2": 8.65, "resistivity_times_mean_free_path_along_worst_axis_1e-16_ohm_m2": 17.5}, "ground_state": {"method": "r²SCAN", "program": "dft", "energy_above_hull_meV_per_atom": 73, "magnetic_order": "none"}, "notes_on_the_results": {"notes": ["The plasma frequency is 4.39 eV at 5° from c, 3.61 along b and 2.85 at 5° from the normal to the bc plane, with a root mean square of 3.67. On their own k-mesh, these sums have 0.62 states per eV and atom at the Fermi level.", "The resistivity times λ is 8.65 × 10⁻¹⁶ Ω m² at 3° from c, 11.7 along b and 17.5 at 3° from the normal to the bc plane, with a harmonic mean of 11.6."]}, "run_times": {"this_property": ["r²SCAN single point with band energies, 11 runs (11 atoms, 450 k-points): from 15 s (bands at 213 k-points) to 37 s (bands at 701 k-points) on 16 vCPUs, summing to 4.5 min.", "BoltzTraP2, band interpolation and Boltzmann transport, 3 runs (11 atoms, 8 bands): from 6 s (213 irreducible k-points) to 13 s (1,403 irreducible k-points) on 4 vCPUs (AMD EPYC), summing to 27 s.", "BoltzTraP2, band interpolation and Boltzmann transport (11 atoms, 8 bands, 3,958 irreducible k-points): 37 s on 32 vCPUs (AMD EPYC).", "Together these used 94 vCPU-minutes."]}}